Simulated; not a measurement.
{"formula": "SmTbO2Te", "space_group": "I4mm", "property": "effective masses", "method": {"name": "r²SCAN without spin–orbit coupling or phonons, as the bare bands' conductivity masses, averaged over each edge's carriers at 300 K", "program": "Our DFT code and BoltzTraP2 26.3.1", "known_error": "We have no test with 4f electrons in the core, and in our tests against HSE06 with spin–orbit coupling, r²SCAN's mean masses were 8% off for the electrons of 12 semiconductors and 13% off for the holes of nine, which were mostly too light."}, "notes": ["A carrier's mass is the harmonic mean over directions.", "The distance to the next band is the least at one k-point, among the states within 0.1 eV of the edge.", "Spin–orbit coupling on its heavy atoms can change the masses markedly.", "Real 4f levels, which are left out, can lie within the gap, and then take the place of a band edge.", "Values are capped at 50 mₑ. A heavier mass is only rough, and the interpolation's noise can make it far too light.", "Coordinates of k are in the reciprocal axes of the conventional cell.", "The remaining notes are on the crystal's structure and ground state.", "Sm and Tb are calculated as trivalent, with their 4f electrons held in the core, so those moments and levels are left out. Their PAW files are pslibrary's, regenerated with an added f projector that was set by agreement with VASP.", "The gap in r²SCAN is typically 20 to 30% too narrow, by our tests.", "The ground state's values with spin–orbit coupling are our DFT code's without it, plus the changes that VASP finds in r²SCAN, since our DFT code can't add it with our PAW files that hold 4f electrons in the core."], "values": {"electron_mass_mₑ": 2.4, "electron_masses_by_direction_mₑ": {"in the ab plane": 1.6, "along c": "over 50"}, "electron_density_of_states_mass_mₑ": 5.1, "effective_density_of_conduction_states_at_300_K_per_cm3": 2.9e+20, "conduction_bottom_at": "zone-boundary point k = (0.5, 0.5, 0)", "distance_to_the_next_conduction_band_eV": 1.33, "hole_mass_mₑ": 0.48, "hole_masses_by_direction_mₑ": {"in the ab plane": 0.34, "along c": 3.9}, "hole_density_of_states_mass_mₑ": 2.7, "effective_density_of_valence_states_at_300_K_per_cm3": 1.1e+20, "valence_top_at": "near k = (0.41, 0, 0)", "distance_to_the_next_valence_band_eV": 1.22}, "structure": {"cell": {"a": 3.967, "c": 12.631}, "sites": [["Sm", "2a", 0, 0, 0], ["Tb", "2a", 0, 0, 0.3233], ["O", "4b", 0, 0.5, 0.4079], ["Te", "2a", 0, 0, 0.661]], "relaxed_in": "r²SCAN", "starting_structure": "a calculated one from the Open Quantum Materials Database"}, "ground_state": {"method": "r²SCAN", "program": "our DFT code", "energy_above_hull_meV_per_atom": 2, "magnetic_order_without_4f_moments": "none"}, "notes_on_the_results": {"notes": ["Electrons, whose edge lies at the zone-boundary point k = (0.5, 0.5, 0): 1.64 mₑ in the ab plane and 54 along c, with a harmonic mean of 2.42. Their density-of-states mass, with all bands and valleys, is 5.05 mₑ. At the edge's own wavevector, the next band lies 1.42 eV higher. Among the states within 0.1 eV of the edge, that vertical distance falls to about 1.33 eV.", "The remaining notes are on the crystal's structure and ground state.", "Sm's empty 4f level may really lie below the conduction band, and narrow the gap. Tb's filled 4f level can really lie above the anions' bands, and narrow the gap greatly."]}, "run_times": {"this_property": ["Our DFT code, r²SCAN single point with band energies, 7 runs (5 atoms, 100 k-points): from 8 s (bands at 1 k-point) to 21 s (bands at 320 k-points) on 4 vCPUs (Intel Xeon), summing to 1.9 min.", "BoltzTraP2, band interpolation and Boltzmann transport (5 atoms, 3 bands, 760 irreducible k-points): 37 s on 4 vCPUs (AMD EPYC).", "Together these used 9.9 vCPU-minutes."]}}